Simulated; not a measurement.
{"formula": "Li2HgGa2Cl6", "space_group": "P-1", "property": "refractive index and optical absorption", "method": {"name": "r²SCAN+rVV10 by independent particles, moved to HSE06's gap, without excitons, local fields, phonons or spin–orbit coupling", "program": "dft", "known_error": "In our tests on 54 crystals with direct gaps over 1.2 eV, it missed the refractive index measured below the gap by 3% on average, while Abbe numbers were about a quarter too high, and absorption near the edge was often only half the measured."}, "notes": ["If p, d or f levels of Hg form a band edge, spin–orbit coupling mixes them, which can brighten a weak or forbidden transition, though not one that parity forbids, and can shrink the spread between polarisations.", "The onsets share the error of HSE06's gap. In our tests on 31 oxides and halides of Zn, Cd, Ga, In, Ge, Sn or Sb, HSE06's gap was nearly always narrower than the measured one, by 0.55 eV on average.", "Coordinates of k are in the reciprocal axes of the conventional cell.", "The remaining notes are on the crystal's structure and ground state.", "The gap of a halide in r²SCAN+rVV10 is typically 25 to 35% too narrow, by our tests."], "values": {"refractive_index_at_long_wavelengths": 1.8, "electronic_permittivity": 3.22, "refractive_index_at_589_nm": 1.84, "refractive_index_at_589_nm_by_polarisation": {"at 34° from a": 1.81, "at 58° from b": 1.84, "at 33° from c": 1.88}, "birefringence_at_long_wavelengths": 0.05, "birefringence_at_589_nm": 0.066, "abbe_number": 22, "onset_of_direct_absorption_at_1_per_μm_eV": 4.06, "onset_above_band_gap_eV": 0.19, "onset_of_direct_absorption_at_10_per_μm_eV": 4.17, "direct_absorption_at_589_nm_per_μm": 0, "efficiency_of_an_ideal_solar_cell_0.5_μm_thick_by_direct_absorption_percent": 0.0}, "structure": {"cell": {"a": 6.266, "b": 6.406, "c": 8.587, "alpha": 68.73, "beta": 73.68, "gamma": 73.73}, "sites": [["Li", "2i", 0.172, 0.2925, 0.1428], ["Hg", "1a", 0, 0, 0], ["Ga", "2i", 0.4693, 0.5866, 0.3557], ["Cl", "2i", 0.1673, 0.5248, 0.3055], ["Cl", "2i", 0.2545, 0.5386, 0.8488], ["Cl", "2i", 0.4425, 0.9657, 0.2606]], "relaxed_in": "r²SCAN+rVV10", "starting_structure": "a calculated one from the Alexandria database"}, "ground_state": {"method": "r²SCAN+rVV10", "program": "dft", "energy_above_hull_meV_per_atom": 109, "magnetic_order": "none"}, "notes_on_the_results": {"notes": ["Every transition is moved up by 0.49 eV, which makes the least direct gap 4.06 eV, as in HSE06. The band gap in HSE06 is 3.88 eV, and without phonons nothing is absorbed between the two.", "The transition across r²SCAN+rVV10's least direct gap, at the zone-boundary point k = (0, 0.5, 0.5), is weak: its Kane energy 2|p|²/m is 0.41 eV, as a mean over polarisations. The first transition at that point whose mean Kane energy is 1 eV or more lies 0.81 eV higher.", "Some polarisation reaches 1 per μm at 4.06 eV, and at 4.88 eV all of them do, a spread of 0.82 eV. The first polarisation lies at 26° from b and the last nearly perpendicular to the bc plane, 73° apart. In between, the strongest absorption falls back to 0.00 per μm, at 4.72 eV.", "Up to 11 eV, the mean ε₂, smoothed by 0.1 eV, has 6 peaks, of which the lowest in energy and the most prominent are 1.2 at 4.3 eV, 3.1 at 5.3 eV, 3.4 at 6.3 eV and 3.7 at 8.0 eV."]}, "run_times": {"this_property": ["HSE06 single point with band energies (11 atoms, 18 k-points, bands at 7 k-points): 17 s on 16 vCPUs (Intel Xeon).", "r²SCAN+rVV10 single point with independent-particle optics (11 atoms, 60 k-points, 102 bands, k·p interpolation between the k-points): 45 s on 4 vCPUs (AMD EPYC).", "r²SCAN+rVV10 single point with independent-particle optics (11 atoms, 60 k-points, 1 k-point for the optics, 27 empty bands): 14 s on 16 vCPUs (Intel Xeon).", "Together these used 11 vCPU-minutes."]}}